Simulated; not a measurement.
{"formula": "C17H17O5P", "space_group": "P2_1", "property": "point defect", "of": {"defect": "S on O's site", "site": ["O", "2a", -0.0053, 0.2998, 0.8603]}, "method": {"name": "HSE06 supercell at one k-point, with the atoms held where r²SCAN+rVV10 left them after a search in PBEsol, and corrected for its size", "program": "VASP 6.6.1, with our DFT code for the band gap and the permittivities, and pydefect 0.10.1 for the correction"}, "notes": ["VASP then ran HSE06 on one of the defect's structures and on the perfect cell, with the atoms held. Those are the states that were stable in r²SCAN or might become so, and the hybrid hasn't tested any other charge. The valence-band top is the perfect cell's highest level, moved by r²SCAN's step from its k-point to the true top, and the gap of 2.9 eV is HSE06's by our DFT code.", "An electron that might trap itself beside it wasn't sought. Only the nearest neighbours are listed, so longer bonds may be left out.", "The remaining notes are on the crystal's structure and ground state.", "In a crystal of molecules, the gap in r²SCAN+rVV10 was typically 35 to 45% narrower than by G₀W₀ in our tests."], "caution": "Some of these results are doubtful; see the notes after them.", "values": {"host_band_gap_eV": 2.85, "stable_charges": [0], "transition_levels": []}, "structure": {"cell": {"a": 10.508, "b": 7.091, "c": 10.513, "beta": 104.83}, "sites": [["C", "2a", -0.0013, 0, 0.1122], ["C", "2a", 0.0893, 0.4295, 0.2957], ["C", "2a", 0.2426, 0.234, 0.8383], ["C", "2a", 0.2674, 0.0178, 0.4404], ["C", "2a", 0.2665, 0.0518, 0.5701], ["C", "2a", 0.2988, 0.7681, 0.0264], ["C", "2a", 0.3022, 0.2576, 0.9821], ["C", "2a", 0.322, 0.7712, 0.902], ["C", "2a", 0.3322, 0.1409, 0.375], ["C", "2a", 0.3343, 0.2075, 0.6367], ["C", "2a", 0.3419, 0.2371, 0.7754], ["C", "2a", 0.3977, 0.2979, 0.4401], ["C", "2a", 0.4007, 0.3296, 0.5709], ["C", "2a", 0.4026, 0.7598, 0.1407], ["C", "2a", 0.4471, 0.2674, 0.9987], ["C", "2a", 0.4514, 0.7712, 0.8886], ["C", "2a", 0.4701, 0.2602, 0.8736], ["H", "2a", 0.0604, 0.5194, 0.9882], ["H", "2a", 0.0443, 0.5762, 0.8186], ["H", "2a", 0.0723, 0.709, 0.5241], ["H", "2a", 0.0752, 0.2955, 0.3402], ["H", "2a", 0.0983, 0.0504, 0.1208], ["H", "2a", 0.1012, 0.5277, 0.6061], ["H", "2a", 0.1402, 0.5265, 0.3726], ["H", "2a", 0.1441, 0.4105, 0.2217], ["H", "2a", 0.1984, 0.7693, 0.0355], ["H", "2a", 0.2155, 0.8958, 0.3904], ["H", "2a", 0.2169, 0.9543, 0.6207], ["H", "2a", 0.2403, 0.7717, 0.8148], ["H", "2a", 0.3296, 0.1178, 0.2725], ["H", "2a", 0.3825, 0.7506, 0.2366], ["H", "2a", 0.4468, 0.3962, 0.3893], ["H", "2a", 0.4506, 0.4524, 0.6213], ["H", "2a", 0.4706, 0.7724, 0.792], ["P", "2a", 0.0723, 0.2145, 0.7632], ["O", "2a", -0.0053, 0.2998, 0.8603], ["O", "2a", 0.0335, 0.2998, 0.6299], ["O", "2a", 0.0416, -0.0014, 0.7686], ["O", "2a", 0.1329, 0.656, 0.6017], ["O", "2a", 0.2458, 0.2683, 0.0695]], "relaxed_in": "r²SCAN+rVV10", "starting_structure": "a measured one from the Crystallography Open Database"}, "ground_state": {"method": "r²SCAN+rVV10", "program": "our DFT code", "energy_above_hull_meV_per_atom": 202, "magnetic_order": "none"}, "notes_on_the_results": {"notes": ["Charges from +2 to −2 were calculated, in a supercell of 160 atoms whose images lie 12.7 Å apart. There, at one mean-value k-point, away from Γ, VASP relaxed 17 defect structures with PBEsol, and then, with r²SCAN+rVV10, the best at each charge that the defect held. A relaxation stops, often at its first step in the second functional, once it is predicted to gain under 4 meV more in the first or 8 meV in the second, and that gain is counted. One that runs out of steps may have up to 50 meV left. The size correction (after Kumagai and Oba) uses a static permittivity of 3.1 to 4.1 by axis. Of three sites it is on the one that is lowest at a charge of 0, by 0.11 and 0.39 eV in PBEsol. Its other charges were started only there, and on another site its levels may differ. Of the five sites that O has, only three were calculated.", "The defect is neutral at every Fermi level, with no level found in the gap. No positive state was found to be stable in the gap. No negative state was found to be stable in the gap.", "Counting from the valence-band top, the study from r²SCAN+rVV10's energies, in the same gap, has no level in the gap.", "At a charge of 0, it has 1 C at 1.80 Å and 1 P at 2.08 Å, where O had 1 C at 1.45 Å and 1 P at 1.58 Å, and lies 0.4 Å off the site.", "At a charge of 0, HSE06 leaves a force of 0.8 eV/Å, net of any in the perfect cell, on an atom, so that state might gain up to some tenths of an eV by relaxing.", "HSE06 often makes so wide a gap too narrow, by a few tenths of an eV or, in the widest, by over 2 eV, so levels may lie further from one edge or both than is given, and one just inside the true gap may be missed.", "The remaining notes are on the crystal's structure and ground state.", "Its volume ends 8% smaller than in the measured structure from which it began. The calculation leaves out thermal and zero-point expansion."], "on_the_method": {"known_error": "This sort of defect wasn't checked systematically, but donors' levels deeper than 0.1 eV were 0.3 eV from measured ones on average, and anion vacancies' 0.5 eV."}}, "run_times": {"this_property": ["Our DFT code, r²SCAN single point, 2 runs (80 atoms): 11 s (18 k-points) and 44 s (54 k-points) on 16 vCPUs.", "Our DFT code, r²SCAN single point with band energies, 3 runs (80 atoms): from 24 s (24 k-points, bands at 4 k-points) to 85 s (18 k-points, bands at 31 k-points) on 16 vCPUs (Intel Xeon), summing to 2.9 min.", "Our DFT code, HSE06 single point with band energies (80 atoms, 18 k-points, bands at 3 k-points): 5.3 min on 32 vCPUs (Intel Xeon).", "Our DFT code, r²SCAN DFPT Γ-point phonons, permittivity and Born charges with their ground state (80 atoms, 24 k-points, further k-points of its own for the field's response): 15 min on 16 vCPUs (Intel Xeon).", "pydefect, finite-size charge corrections, 14 runs: 1 to 2 s each on 4 vCPUs (AMD EPYC), summing to 16 s.", "Its runs, timed or not, include those on the perfect crystal, and the semilocal search for the defect's structures."]}}